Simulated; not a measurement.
{"formula": "Ba3Pr2UAs6", "space_group": "C2/m", "property": "refractive index and optical absorption", "method": {"name": "r²SCAN+rVV10 by independent particles, moved to HSE06's gap, without excitons, local fields, phonons or spin–orbit coupling", "program": "our DFT code", "known_error": "We have no test with 4f electrons held in the core, and in our tests on 54 other crystals with direct gaps over 1.2 eV, it missed the refractive index measured below the gap by 3% on average."}, "notes": ["Coordinates of k are in the reciprocal axes of the conventional cell.", "The remaining notes are on the crystal's structure and ground state.", "Pr is calculated as trivalent, with its 4f electrons held in the core, so their moment and levels are left out. Its PAW file is pslibrary's, regenerated with an added f projector that was set by agreement with VASP.", "With spin–orbit coupling a gap in r²SCAN+rVV10 is usually too narrow, so it needn't be nearer the real one than the gap without.", "The ground state's values with spin–orbit coupling are our DFT code's without it, plus the changes that VASP finds in r²SCAN, since our DFT code can't add it with our PAW files that hold 4f electrons in the core."], "caution": "Some of these results are doubtful; see the notes after them.", "values": {"refractive_index_at_long_wavelengths": 3.53, "electronic_permittivity": 12.4, "refractive_index_at_589_nm": 3.51, "refractive_index_at_589_nm_by_polarisation": {"at 12° from a": 3.42, "along b": 3.77, "at 31° from c": 3.41}, "birefringence_at_long_wavelengths": 0.208, "birefringence_at_589_nm": 0.357, "abbe_number": null, "onset_of_direct_absorption_at_1_per_μm_eV": 1.08, "onset_above_band_gap_eV": 0.12, "onset_of_direct_absorption_at_10_per_μm_eV": 1.39, "direct_absorption_at_589_nm_per_μm": 45, "efficiency_of_an_ideal_solar_cell_0.5_μm_thick_by_direct_absorption_percent": 27.4}, "structure": {"cell": {"a": 7.553, "b": 13.068, "c": 7.887, "beta": 108.61}, "sites": [["Ba", "2a", 0, 0, 0], ["Ba", "4g", 0, 0.3281, 0], ["Pr", "4h", 0, 0.1658, 0.5], ["U", "2d", 0, 0.5, 0.5], ["As", "4i", 0.2633, 0, 0.7112], ["As", "8j", 0.2237, 0.3456, 0.7089]], "relaxed_in": "r²SCAN+rVV10", "starting_structure": "a calculated one from the Alexandria database"}, "ground_state": {"method": "r²SCAN+rVV10", "program": "our DFT code", "energy_above_hull_meV_per_atom": 44, "magnetic_order_without_4f_moments": "none"}, "notes_on_the_results": {"notes": ["Every transition is moved up by 0.42 eV, which makes the least direct gap 1.04 eV, as in HSE06. The band gap in HSE06 is 0.96 eV, and without phonons nothing is absorbed between the two.", "The transition across r²SCAN+rVV10's least direct gap, at a point near k = (0.16, 1, 0.37), is weak: its Kane energy 2|p|²/m is 0.06 eV, as a mean over polarisations. The first transition at that point whose mean Kane energy is 1 eV or more lies 2.23 eV higher.", "Some polarisation reaches 1 per μm at 1.05 eV, and at 1.13 eV all of them do, a spread of 0.08 eV. The first polarisation lies along b and the last at 7° from c, 90° apart.", "Up to 8 eV, the mean ε₂, smoothed by 0.1 eV, has peaks of 14 at 2.1 eV and 9.1 at 5.8 eV.", "Light of 589 nm lies above the direct gap, so the index there is the real part of a complex one, which we haven't tested and which can change fast with the wavelength. The mean index doesn't rise from 656 nm to 486, where it is 3.83 and 2.73, so it has no Abbe number.", "Sunlight (AM1.5G) offers 50.3 mA/cm² above the band gap of 0.96 eV, of which a film 500 nm thick on a mirror, with no reflection at its front, absorbs 44.3 by direct transitions. With only the radiative loss of a perfect absorber with that gap, a film's efficiency would be 27.4%.", "With an empty 5f shell, the real absorption can begin far under HSE06's gap. UO₃'s begins about 1 eV under it (Wei et al., Chem. Sci. 16, 6744, 2025), and uranyl salts absorb from 2.5 eV (Skrodzki et al., Sci. Rep. 8, 11629, 2018), though our HSE06 gives UO₂F₂ a gap of 5.0 eV. If p, d or f levels of uranium form a band edge, spin–orbit coupling mixes them, which can brighten a weak or forbidden transition, though not one that parity forbids, and can shrink the spread between polarisations. The 4f electrons of Pr are held in the core, so every transition from or to them is missing, and the real crystal can absorb light below these onsets. r²SCAN+rVV10 misplaces the f levels of uranium, so the transitions from or to them are unreliable.", "Spin–orbit coupling, which is left out, narrows the least direct gap by an estimated 0.10 eV, and may move the onsets by as much.", "The onsets share the error of HSE06's gap. We have no test on a narrow gap among heavy atoms with 4f electrons in the core, and in our tests on 56 compounds of Tl, Pb or Bi, HSE06 without spin–orbit coupling missed the measured gap by 0.5 eV on average, and was usually too wide.", "The remaining notes are on the crystal's structure and ground state.", "The ground state's band edges weren't searched for again with spin–orbit coupling, so its gap with that may be too wide.", "At its size, the gap in r²SCAN+rVV10 is typically 20 to 40% too narrow, by our tests, and can be under half the real one."]}, "run_times": {"this_property": ["Our DFT code, HSE06 single point with band energies (12 atoms, 36 k-points, bands at 5 k-points): 6.0 min on 16 vCPUs (Intel Xeon).", "Our DFT code, r²SCAN+rVV10 single point with independent-particle optics (12 atoms, 100 k-points, 180 bands, k·p interpolation between the k-points): 99 s on 16 vCPUs (Intel Xeon).", "Our DFT code, r²SCAN+rVV10 single point with independent-particle optics (12 atoms, 100 k-points, 1 k-point for the optics, 57 empty bands): 16 s on 16 vCPUs (AMD EPYC).", "Together these used 2.1 vCPU-hours."]}}